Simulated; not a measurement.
{"formula": "Ba2AlGeP", "space_group": "P2_1/m", "property": "infrared spectrum", "method": {"name": "r²SCAN+rVV10, from the harmonic vibrations at Γ and the Born charges, with the response to a field in r²SCAN", "program": "dft", "known_error": "In our tests of r²SCAN on 200 measured infrared and Raman lines of 41 crystals, half of the frequencies were within 1.6% and nine in ten within 7%, soft ones worst, but no intensity was compared with a measurement."}, "notes": ["By symmetry, the optical modes are 10Ag + 5Bg, seen in Raman spectra alone; and 4Au + 8Bu, seen in infrared spectra alone.", "Only a few kinds of bond are examined in naming a mode's motion, so it may also stretch others.", "The lines are at their harmonic, transverse frequencies. Stability away from Γ wasn't calculated. Intensities are areas, averaged over directions and for a mole of the formula as it's written. A relative one has the largest as 100, and is null where symmetry forbids the line. Brackets give the direction of the field that is absorbed. Only the main shares of the kinetic energy are given."], "caution": "The crystal's structure or ground state is in some doubt; see the notes after the results.", "values": {"infrared_active_lines": 12, "strongest_line_cm-1": 268, "its_intensity_km_per_mol": 1122, "total_intensity_km_per_mol": 2849, "highest_polar_longitudinal_frequency_cm-1": 463, "lines": [{"frequency_cm-1": 50, "symmetry": "Bg", "relative_intensity": null, "raman_active": true, "kinetic_energy": "Ba 82%"}, {"frequency_cm-1": 54, "symmetry": "Ag", "relative_intensity": null, "raman_active": true, "kinetic_energy": "Ba 93%"}, {"frequency_cm-1": 58, "symmetry": "Bu (⊥ b)", "relative_intensity": 3, "raman_active": false, "kinetic_energy": "Ba 85%"}, {"frequency_cm-1": 60, "symmetry": "Ag", "relative_intensity": null, "raman_active": true, "kinetic_energy": "Ba 57%, Ge 33%"}, {"frequency_cm-1": 71, "symmetry": "Ag", "relative_intensity": null, "raman_active": true, "kinetic_energy": "Ge 50%, Ba 31%"}, {"frequency_cm-1": 74, "symmetry": "Au (∥ b)", "relative_intensity": 0, "raman_active": false, "kinetic_energy": "Ba 95%"}, {"frequency_cm-1": 77, "symmetry": "Bg", "relative_intensity": null, "raman_active": true, "kinetic_energy": "Ba 100%"}, {"frequency_cm-1": 83, "symmetry": "Bg", "relative_intensity": null, "raman_active": true, "kinetic_energy": "Ge 67%, Al 22%"}, {"frequency_cm-1": 83, "symmetry": "Bu (⊥ b)", "relative_intensity": 14, "raman_active": false, "kinetic_energy": "Ge 69%, Ba 30%"}, {"frequency_cm-1": 90, "symmetry": "Ag", "relative_intensity": null, "raman_active": true, "kinetic_energy": "Ba 90%"}, {"frequency_cm-1": 90, "symmetry": "Au (∥ b)", "relative_intensity": 5, "raman_active": false, "kinetic_energy": "Ge 52%, Ba 31%, Al 18%"}, {"frequency_cm-1": 94, "symmetry": "Ag", "relative_intensity": null, "raman_active": true, "kinetic_energy": "Ge 52%, Ba 45%"}, {"frequency_cm-1": 101, "symmetry": "Bu (⊥ b)", "relative_intensity": 13, "raman_active": false, "kinetic_energy": "Ge 48%, Ba 47%"}, {"frequency_cm-1": 117, "symmetry": "Ag", "relative_intensity": null, "raman_active": true, "kinetic_energy": "Ba 67%, Ge 30%"}, {"frequency_cm-1": 122, "symmetry": "Bu (⊥ b)", "relative_intensity": 4, "raman_active": false, "kinetic_energy": "Ba 86%"}, {"frequency_cm-1": 188, "symmetry": "Bu (⊥ b)", "relative_intensity": 3, "raman_active": false, "kinetic_energy": "Al 80%"}, {"frequency_cm-1": 194, "symmetry": "Au (∥ b)", "relative_intensity": 24, "raman_active": false, "kinetic_energy": "P 91%"}, {"frequency_cm-1": 194, "symmetry": "Ag", "relative_intensity": null, "raman_active": true, "kinetic_energy": "Al 71%, P 21%"}, {"frequency_cm-1": 196, "symmetry": "Bg", "relative_intensity": null, "raman_active": true, "kinetic_energy": "P 90%"}, {"frequency_cm-1": 215, "symmetry": "Ag", "relative_intensity": null, "raman_active": true, "kinetic_energy": "P 66%, Al 21%"}, {"frequency_cm-1": 217, "symmetry": "Bu (⊥ b)", "relative_intensity": 30, "raman_active": false, "kinetic_energy": "P 84%"}, {"frequency_cm-1": 232, "symmetry": "Bu (⊥ b)", "relative_intensity": 11, "raman_active": false, "kinetic_energy": "P 51%, Al 25%, Ge 21%"}, {"frequency_cm-1": 234, "symmetry": "Ag", "relative_intensity": null, "raman_active": true, "kinetic_energy": "P 53%, Al 27%, Ge 16%"}, {"frequency_cm-1": 268, "symmetry": "Au (∥ b)", "relative_intensity": 100, "raman_active": false, "kinetic_energy": "Al 74%, Ge 25%"}, {"frequency_cm-1": 274, "symmetry": "Bg", "relative_intensity": null, "raman_active": true, "kinetic_energy": "Al 73%, Ge 26%"}, {"frequency_cm-1": 447, "symmetry": "Bu (⊥ b)", "relative_intensity": 46, "raman_active": false, "kinetic_energy": "Al 63%, P 36%", "motion": "stretches Al–P"}, {"frequency_cm-1": 453, "symmetry": "Ag", "relative_intensity": null, "raman_active": true, "kinetic_energy": "Al 60%, P 39%", "motion": "stretches Al–P"}]}, "structure": {"cell": {"a": 7.861, "b": 4.367, "c": 9.883, "beta": 107.35}, "sites": [["Ba", "2e", 0.1892, 0.25, 0.4061], ["Ba", "2e", 0.2298, 0.25, 0.9568], ["Al", "2e", 0.5168, 0.25, 0.7373], ["Ge", "2e", 0.6591, 0.25, 0.2999], ["P", "2e", 0.8207, 0.25, 0.8242]], "relaxed_in": "r²SCAN+rVV10", "starting_structure": "a calculated one from the Alexandria database"}, "ground_state": {"method": "r²SCAN+rVV10", "program": "dft", "energy_above_hull_meV_per_atom": 50, "magnetic_order": "none"}, "notes_on_the_results": {"notes": ["The Born charges, as means over directions and each element's atoms, are 2.58 for Ba, 1.93 for Al, −3.47 for Ge and −3.62 for P. A line's dipole needn't follow from the mean Born charges, since their principal values run from 2.13 to 3.23 for Ba, from 0.11 to 4.16 for Al, from −5.53 to −2.13 for Ge and from −4.50 to −3.04 for P.", "The remaining notes are on the crystal's structure and ground state.", "In r²SCAN+rVV10, a gap as narrow as this crystal's is often half the real one, or less."]}, "run_times": {"this_property": ["r²SCAN+rVV10 finite-difference Γ-point phonons with their ground state (10 atoms, 120 k-points): 3.5 min on 16 vCPUs (Intel Xeon).", "r²SCAN DFPT permittivity and Born charges with their ground state (10 atoms, 120 k-points, 320-point k-mesh for the density and further k-points of its own for the field's response): 2.1 min on 16 vCPUs (AMD EPYC).", "Together these used 89 vCPU-minutes."]}}